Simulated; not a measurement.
{"formula": "C11H12N2O3S", "space_group": "P-1", "property": "Bader charges", "method": {"name": "r²SCAN+rVV10, with Bader's analysis of the density", "program": "our DFT code", "known_error": "In our tests on over 100 crystals, our DFT code's and VASP's mean charges of an element differed by 0.01 e in the median, and by about 0.3 e at most, in perchlorates, where our DFT code's match a calculation with all the electrons."}, "notes": ["Sites are numbered by element in the order of the structure's list, and are given only where an element's atoms differ by 0.05 e or more.", "A Bader charge is not an oxidation state: in a salt it's usually smaller, and in an alloy it also counts how the atoms share the space.", "Our own script averages the atoms' charges, and gives any maximum of the density on a bond between two like atoms of a non-metal or metalloid to those atoms.", "The remaining notes are on the crystal's structure and ground state.", "In a crystal of molecules, the gap in r²SCAN+rVV10 was typically 35 to 45% narrower than by G₀W₀ in our tests."], "structure": {"cell": {"a": 6.784, "b": 8.139, "c": 10.279, "alpha": 101, "beta": 101.89, "gamma": 100.49}, "sites": [["C", "2i", -0.0092, 0.3732, 0.1342], ["C", "2i", 0.0625, 0.0724, 0.8288], ["C", "2i", 0.1627, 0.565, 0.3498], ["C", "2i", 0.1884, 0.4306, 0.4122], ["C", "2i", 0.2023, 0.8837, 0.3666], ["C", "2i", 0.2377, 0.7353, 0.4273], ["C", "2i", 0.2592, 0.8897, 0.2296], ["C", "2i", 0.2872, 0.4635, 0.5507], ["C", "2i", 0.335, 0.7665, 0.5651], ["C", "2i", 0.361, 0.6318, 0.6277], ["C", "2i", 0.4696, 0.5431, 0.8329], ["H", "2i", 0.0802, 0.6169, 0.9681], ["H", "2i", 0.1254, 0.6996, 0.826], ["H", "2i", 0.1172, 0.3074, 0.1304], ["H", "2i", 0.1324, 0.2983, 0.3543], ["H", "2i", 0.213, 0.0183, 0.9995], ["H", "2i", 0.2951, 1.003, 0.439], ["H", "2i", 0.3083, 0.3567, 0.5961], ["H", "2i", 0.3141, 0.468, 0.8239], ["H", "2i", 0.3637, 0.0603, 0.8795], ["H", "2i", 0.3884, 0.8974, 0.6266], ["H", "2i", 0.4396, 0.5436, 0.2067], ["H", "2i", 0.4563, 0.3934, 0.0604], ["O", "2i", 0.0663, 0.545, 0.2157], ["O", "2i", 0.4285, 0.8692, 0.2141], ["O", "2i", 0.4606, 0.6783, 0.7635], ["N", "2i", 0.1142, 0.9272, 0.1348], ["N", "2i", 0.2294, 0.0531, 0.9102], ["S", "2i", 0.0666, 0.0984, 0.6642]], "relaxed_in": "r²SCAN+rVV10", "starting_structure": "a measured one from the Crystallography Open Database"}, "values": {"mean_charges_e": {"C": 0.41, "H": 0.13, "O": -1.19, "N": -1.32, "S": 0.14}, "charges_of_unlike_sites_e": {"C1": 0.45, "C2": 1.12, "C3": 0.51, "C4": 0.0, "C5": -0.09, "C6": 0.01, "C7": 1.54, "C8": 0.0, "C9": -0.03, "C10": 0.51, "C11": 0.45, "H1": 0.06, "H2": 0.05, "H3": 0.04, "H4": 0.05, "H5": 0.52, "H6": 0.08, "H7": 0.07, "H8": 0.05, "H9": 0.51, "H10": 0.08, "H11": 0.06, "H12": 0.04, "O1": -1.17, "O2": -1.25, "O3": -1.16}, "mean_basin_volumes_Å3": {"C": 8.5, "H": 5.6, "O": 15.4, "N": 16.1, "S": 23.7}}, "ground_state": {"method": "r²SCAN+rVV10", "program": "our DFT code", "energy_above_hull_meV_per_atom": 222, "magnetic_order": "none"}, "notes_on_the_results": {"notes": ["The remaining notes are on the crystal's structure and ground state.", "Its volume ends 5% smaller than in the measured structure from which it began. The calculation leaves out thermal and zero-point expansion."]}, "run_times": {"this_property": ["Our DFT code, r²SCAN+rVV10 single point with Bader charges (58 atoms, 84 k-points): 37 s on 16 vCPUs (AMD EPYC)."]}}